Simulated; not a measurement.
{"title": "On bare wurtzite ZnO(10-10), WOF₄ hands one F to one Zn atom, while the rest of it bonds to an O atom", "sort": "barrier of a ligand's transfer to an oxide", "process": "A model of a step in thermal atomic layer etching. Materials and reagents are varied systematically, so this pair needn't be a known or workable etch.", "equation": "O* + WOF₄ → O–WOF₃* + F*", "notation": "A star marks what is bound to the surface. Each gas is the one written molecule, though some would condense or form dimers, as those of Al and Ga do strongly.", "surface": "bare wurtzite ZnO(10-10). The reacting atom is one of the top Zn atoms, chosen for its low coordination. It starts with 3 O as neighbours. Only paths that hand the ligand to that atom were searched.", "series": [{"series": "On oxides, WOF₄ hands one F to a metal atom, while the rest of it bonds to an O atom", "what_changes": "the surface", "here": "bare wurtzite ZnO(10-10)"}, {"series": "On bare wurtzite ZnO(10-10), a reagent hands one F to one Zn atom, while the rest of it bonds to an O atom", "what_changes": "the reagent", "here": "WOF₄"}], "method": {"slab": "The slab was cut from the bulk crystal, with 4 bilayers, of which the lowest 2 are held. Its back is bare and relaxed. For this record DFT relaxed all but the 64 held atoms of the slab's 128 (Zn₆₄O₆₄), in a periodic cell of 12.23 by 12.23 Å at 116° (1.34 nm²) that is 25 Å high.", "dft": "Plane-wave PAW DFT, with a cutoff of 570 eV (around which the plane waves fade out), the Γ point alone, Gaussian smearing of 0.02 eV and a dipole correction. Each gas is one molecule in a box, at the same cutoff. Structures were converged on r²SCAN+rVV10's own forces, to 0.03 eV/Å unless a doubt says otherwise, by our optimiser, in which a learned potential only chooses the next point. Each energy is then a single point with a search for lower electronic states, magnetic ones included. The values in HSE06-D3(BJ), rev-vdW-DF2, RPBE and ωB97M-V are such single points on r²SCAN+rVV10's structures, and not those methods' own minima or saddles. RPBE has no dispersion term, so can put a state that dispersion binds, as it does a large adsorbed molecule, far too high.", "search": "Paths were searched with the potential PET-MAD (PET-MAD-S 1.6, learned from r²SCAN without spin), with D3(BJ) added. From 32 choices of reacting atoms it relaxed 211 poses with the bonds half made, tried to climb from 34 of them to saddles, and drove the bonds from 20 other starts, and found 28 paths, repeats included. The choices were of these sorts: W goes to a bridging O of the same Zn atom; W goes to a bridging O that isn't bonded to that Zn atom. 3 of the lowest paths were then tried in DFT. The record gives one that runs downhill from the gas if there is one, and otherwise the lowest, preferring those without side reactions. Each saddle has a negative curvature in DFT, and was followed down on both sides. A lower path, or another reaction altogether, may exist. Any barrier between the gas and the path's start wasn't searched for in DFT.", "zero_point_terms": "They are harmonic, from the vibrations of 14 atoms at and around the reacting bonds, with all the others held.", "warnings": "The optimiser's points go through the program's interface for dynamics, which can warn of a trajectory's energy whenever the search jumps to an unrelated structure. A real change of electronic state at a given structure shows against its single point, and is then listed as a doubt."}, "known_errors": ["This sort of step hasn't been checked against measurements on surfaces.", "A search with twice the effort and another seed led DFT to a highest saddle or a product over 0.1 eV lower in 8 of 28 repeated cases (by up to 1.19 eV), and to another sort of outcome in 3. On bare oxides alone, it found a lower one in 4 of 7. A finer k-mesh changed 14 cases' energies by 0.003 eV on average (0.4% of their mean size), and by at most 0.01.", "Molecules and crystals passed our check of the changes between like cases, against measured or tabulated enthalpies, which include the vibrations that these energies lack. r²SCAN+rVV10's mean errors, with their shares of the enthalpies' mean size, were 0.17 eV (5%) for 19 sublimations of halides, 0.10 eV (9%) for 13 gaseous dimers and adducts, 0.31 eV (33%) for 9 gas reactions that each exchange two to four F for Cl (half of it from InF₃ alone) and 0.33 eV (35%) for 4 reactions that form gaseous acetylacetonates. In the first two groups its values mostly lie above the enthalpies. On r²SCAN+rVV10's structures the four shares were 4, 8, 50 and 52% in HSE06-D3(BJ); 11, 10, 39 and 46% in rev-vdW-DF2; 43, 42, 41 and 53% in RPBE; 4, 5, 35 and 24% in ωB97M-V.", "Energies are electronic ones, extrapolated to no smearing, with no zero-point, thermal or entropy terms and no spin–orbit coupling. They hold for this slab and coverage, and the slab's size wasn't varied for this case.", "Products in which the halogen has also taken the site of one of the surface's O weren't sought, so the series leave out the few that turned up. "], "doubts": ["Some of these results are doubtful; see the notes after them."], "reacting_bonds": {"site_and_mechanism": "W goes to a bridging O that isn't bonded to that Zn atom", "bonds_to_form": ["F133–Zn115", "W129–O126"], "bonds_to_break": ["W129–F133"]}, "outcome": "One saddle was found on the path.", "values": [{"quantity": "barrier", "definition": "The energy of the saddle less that of the adsorbed complex. The path itself starts 0.47 eV above the latter, and no barrier between those two was calculated.", "eV": {"r²SCAN+rVV10": 0.64, "HSE06-D3(BJ)": 0.56, "rev-vdW-DF2": 0.63, "RPBE": 0.48, "ωB97M-V": 0.52}, "agreement": "The slab's 4 methods with dispersion span 0.12 eV, or 19% of r²SCAN+rVV10's value.", "zero_point_term_to_add_eV": {"r²SCAN+rVV10": -0.02}}, {"quantity": "saddle's energy from the gas", "definition": "The energy of the saddle less that of the reactants apart. It's negative where the saddle lies below the gas's level.", "eV": {"r²SCAN+rVV10": -1.96, "HSE06-D3(BJ)": -1.97, "rev-vdW-DF2": -1.47, "RPBE": -0.58, "ωB97M-V": -2.05}, "agreement": "The slab's 4 methods with dispersion agree on the sign, and span 0.58 eV, or 30% of r²SCAN+rVV10's value. RPBE, without dispersion, has the same sign as r²SCAN+rVV10.", "zero_point_term_to_add_eV": {"r²SCAN+rVV10": 0.0}}, {"quantity": "reverse barrier", "definition": "The energy of the saddle less that of the path's end.", "eV": {"r²SCAN+rVV10": 0.16, "HSE06-D3(BJ)": 0.17, "rev-vdW-DF2": 0.2, "RPBE": 0.25, "ωB97M-V": 0.22}, "agreement": "The slab's 4 methods with dispersion span 0.06 eV, or 38% of r²SCAN+rVV10's value.", "zero_point_term_to_add_eV": {"r²SCAN+rVV10": 0.01}}, {"quantity": "adsorption energy", "definition": "The energy of the adsorbed complex less that of the reactants apart. It's negative where the gas binds. That state is a chemically bound adduct, with W129–O123 formed. Only places near the reacting sites were searched.", "eV": {"r²SCAN+rVV10": -2.59, "HSE06-D3(BJ)": -2.53, "rev-vdW-DF2": -2.11, "RPBE": -1.06, "ωB97M-V": -2.56}, "agreement": "The slab's 4 methods with dispersion agree on the sign, and span 0.48 eV, or 19% of r²SCAN+rVV10's value. RPBE, without dispersion, has the same sign as r²SCAN+rVV10.", "zero_point_term_to_add_eV": {"r²SCAN+rVV10": 0.02}}, {"quantity": "reaction energy", "definition": "The energy of the path's end less that of the reactants apart. It's negative where the step releases energy. The product is the minimum in which this path ends, and may not be the lowest.", "eV": {"r²SCAN+rVV10": -2.12, "HSE06-D3(BJ)": -2.14, "rev-vdW-DF2": -1.67, "RPBE": -0.83, "ωB97M-V": -2.27}, "agreement": "The slab's 4 methods with dispersion agree on the sign, and span 0.60 eV, or 28% of r²SCAN+rVV10's value. RPBE, without dispersion, has the same sign as r²SCAN+rVV10.", "zero_point_term_to_add_eV": {"r²SCAN+rVV10": -0.01}}, {"quantity": "reaction energy to the lowest product found", "definition": "The same equation's energy, to the lowest product of a separate search over sites and conformers, which a learned potential proposed and DFT relaxed. No path to that product was calculated. This case's series take this value. Its route or site: W goes to a bridging O of the same Zn atom. In it Zn115 is bonded to F134, O110, O107, O130 and O128; O123 is bonded to W129, Zn99 and Zn102; W129 is bonded to O130, F132, O123, F131, O124 and F133; F134 is bonded to Zn115 and Zn118.", "eV": {"r²SCAN+rVV10": -2.27, "HSE06-D3(BJ)": -2.19, "rev-vdW-DF2": -1.79, "RPBE": -0.87, "ωB97M-V": -2.35}, "agreement": "The slab's 4 methods with dispersion agree on the sign, and span 0.56 eV, or 25% of r²SCAN+rVV10's value. RPBE, without dispersion, has the same sign as r²SCAN+rVV10."}], "rate_constants": {"about": "log₁₀ of rates in s⁻¹ over one saddle at one site, by harmonic transition-state theory. Each takes its method's energies, and r²SCAN+rVV10's quantum vibrations of the atoms that the zero-point terms cover, with those under 50 cm⁻¹ raised to that. The spread is that of the methods with dispersion. It isn't the whole error, since tunnelling, other paths, anharmonic motion and the other atoms' entropy are left out. None is given where a barrier is too low for the theory, or from a molecule that the method binds by under 3kT. They haven't been checked against measurements, and aren't rates of growth or etching.", "tables": [{"of": "From the adsorbed complex over the saddle. The molecule can desorb instead, so this doesn't rank gases by how readily they react.", "rates": [{"celsius": 150, "log10_per_second": {"r²SCAN+rVV10": 5.3, "HSE06-D3(BJ)": 6.2, "rev-vdW-DF2": 5.3, "RPBE": 7.2, "ωB97M-V": 6.7}, "spread_in_decades": 1.4}, {"celsius": 250, "log10_per_second": {"r²SCAN+rVV10": 6.7, "HSE06-D3(BJ)": 7.5, "rev-vdW-DF2": 6.8, "RPBE": 8.3, "ωB97M-V": 7.9}, "spread_in_decades": 1.2}, {"celsius": 350, "log10_per_second": {"r²SCAN+rVV10": 7.7, "HSE06-D3(BJ)": 8.3, "rev-vdW-DF2": 7.7, "RPBE": 9.0, "ωB97M-V": 8.7}, "spread_in_decades": 1.0}]}, {"of": "Backwards from the path's end over the saddle.", "rates": [{"celsius": 150, "log10_per_second": {"r²SCAN+rVV10": 10.3, "HSE06-D3(BJ)": 10.3, "rev-vdW-DF2": 9.9, "RPBE": 9.3, "ωB97M-V": 9.7}, "spread_in_decades": 0.6}, {"celsius": 250, "log10_per_second": {"r²SCAN+rVV10": 10.7, "HSE06-D3(BJ)": 10.7, "rev-vdW-DF2": 10.3, "RPBE": 9.9, "ωB97M-V": 10.2}, "spread_in_decades": 0.5}, {"celsius": 350, "log10_per_second": {"r²SCAN+rVV10": 11.0, "HSE06-D3(BJ)": 10.9, "rev-vdW-DF2": 10.7, "RPBE": 10.3, "ωB97M-V": 10.5}, "spread_in_decades": 0.5}]}]}, "notes": ["The bond W129–O126 is already made at the path's start, so the reagent is chemically bound there, and any barrier to that bond's forming is unknown.", "HSE06-D3(BJ)'s values are less sure, since the program warned of the path's end (dispersion reference change).", "D3's coefficients for W switch near these structures, by a step of about 0.08 eV for each such atom, so HSE06-D3(BJ)'s values, and any that build on them, are less sure."], "states": {"about": "All of these are r²SCAN+rVV10's, unless a key names another method. An atom's number is its place in the cell, and a bonded neighbour is any atom within about 1.3 times the sum of the covalent radii, which at a saddle can be a mere contact. Energies count from the surface before the step, with any arriving gas far away. An imaginary wavenumber is from DFT's curvature along a direction that the optimiser's model gave, so its size is a lower limit. A slab's gap and edges are those of the whole thin slab at its k-points, surface states and underside included, so they aren't the material's own. Where a molecule has no bound empty level, its LUMO is a state of its box. The dipole is the whole cell's, and is positive where its positive end is on top.", "in_order": [{"state": "the surface before the step", "is": "a minimum", "bonded_neighbours_Å": {"Zn115": "O123 1.84, O107 1.91, O110 1.91", "O126": "Zn118 1.84, Zn102 1.91, Zn101 1.91"}, "bader_charges_e": {"Zn115": 1.25, "O126": -1.24}, "gap_eV": {"r²SCAN+rVV10": 1.26, "HSE06-D3(BJ)": 2.55}, "band_edges_from_the_vacuum_eV": {"r²SCAN+rVV10": {"highest_filled": -5.9, "lowest_empty": -4.64}, "HSE06-D3(BJ)": {"highest_filled": -6.71, "lowest_empty": -4.16}}, "dipole_e_Å": -0.02}, {"state": "the arriving gas", "is": "a molecule of WOF₄", "lengths_Å": {"W129–F133": 1.85}, "bonded_neighbours_Å": {"W129": "O130 1.68, F134 1.85, F131 1.85, F133 1.85, F132 1.85", "F133": "W129 1.85"}, "bader_charges_e": {"W129": 3.23, "F133": -0.61}, "homo_lumo_gap_eV": {"r²SCAN+rVV10": 5.48, "HSE06-D3(BJ)": 6.8}}, {"state": "the adsorbed complex", "is": "a minimum off the path, the lowest that was found with the gas whole, which may lie at another site", "energy_eV": -2.59, "lengths_Å": {"W129–F133": 1.85, "W129–O123": 1.93, "F134–Zn115": 1.97}, "bonded_neighbours_Å": {"Zn115": "O107 1.91, O110 1.91, O123 2.09, F134 1.97", "O123": "W129 1.93, Zn99 2.06, Zn102 2.07, Zn115 2.09", "W129": "O130 1.74, O123 1.93, F133 1.85, F132 1.85, F131 1.86, F134 2.09", "F133": "W129 1.85", "F134": "Zn115 1.97, W129 2.09"}, "bader_charges_e": {"Zn115": 1.36, "O123": -1.24, "W129": 3.29, "F133": -0.62, "F134": -0.74, "sum over the atoms from the gas": -0.3}, "gap_eV": {"r²SCAN+rVV10": 1.3, "HSE06-D3(BJ)": 2.59}, "dipole_e_Å": -0.51, "other_bonds_since_the_reactants": "Zn114–O130, Zn115–F134 and O123–W129 formed"}, {"state": "the path's start", "is": "a minimum", "energy_eV": -2.13, "lengths_Å": {"F133–Zn115": 3.32, "W129–O126": 1.87, "W129–F133": 2.12}, "other_bonds_since_the_reactants": "Zn113–F131, Zn118–O127 and Zn118–F133 formed, and Zn118–O126 parted"}, {"state": "the saddle", "is": "a saddle", "energy_eV": -1.96, "lengths_Å": {"F133–Zn115": 2.3, "W129–O126": 1.84, "W129–F133": 2.58}, "angles_deg": {"W129–F133–Zn115": 124, "F133–W129–O126": 72}, "imaginary_wavenumber_per_cm": 111, "bonded_neighbours_Å": {"Zn115": "O123 1.87, O110 1.93, O107 2.02, F133 2.30", "O126": "W129 1.84, Zn102 2.03, Zn101 2.05", "W129": "O130 1.68, O126 1.84, F132 1.85, F134 1.89, F131 1.99", "F133": "Zn118 1.91, Zn115 2.30"}, "bader_charges_e": {"Zn115": 1.32, "O126": -1.16, "W129": 3.14, "F133": -0.76, "sum over the atoms from the gas": -0.4}, "gap_eV": {"r²SCAN+rVV10": 1.29, "HSE06-D3(BJ)": 2.59}, "dipole_e_Å": -0.42, "other_bonds_since_the_reactants": "Zn113–F131, Zn118–O127 and Zn118–F133 formed, and Zn118–O126 parted"}, {"state": "the path's end", "is": "a minimum", "energy_eV": -2.12, "lengths_Å": {"F133–Zn115": 2.07, "W129–O126": 1.85, "W129–F133": 3.55}, "bonded_neighbours_Å": {"Zn115": "O123 1.90, O110 1.96, O107 2.05, F133 2.07", "O126": "W129 1.85, Zn101 2.05, Zn102 2.07", "W129": "O130 1.68, O126 1.85, F132 1.86, F134 1.91, F131 1.95", "F133": "Zn118 1.91, Zn115 2.07"}, "bader_charges_e": {"Zn115": 1.34, "O126": -1.17, "W129": 3.15, "F133": -0.75, "sum over the atoms from the gas": -0.41}, "gap_eV": {"r²SCAN+rVV10": 1.29, "HSE06-D3(BJ)": 2.58}, "dipole_e_Å": -0.48, "other_bonds_since_the_reactants": "Zn113–F131, Zn118–O127 and Zn118–F133 formed, and Zn118–O126 parted"}]}, "structures": {"about": "Positions in Å of the reacting groups and the atoms that hold them, with the vacuum along +z. The minima and saddles are r²SCAN+rVV10's. The slab is periodic in its plane, so two bonded atoms may be printed a cell apart.", "the path's start": "Zn101 -4.44 2.68 14.27; Zn102 -2.77 5.52 14.45; O107 -3.78 9.95 14.39; O110 -5.46 7.27 14.32; Zn113 -1.34 2.71 15.29; Zn115 -3.92 8.14 15.03; Zn118 -6.43 5.92 15.32; O123 -2.38 7.16 15.32; O126 -4.15 4.37 15.34; W129 -4.40 3.97 17.16; O130 -3.73 4.88 18.42; F131 -2.51 3.28 16.83; F132 -4.44 2.27 17.89; F133 -5.38 5.83 16.91; F134 -6.29 3.66 17.18", "the saddle": "Zn101 -4.46 2.69 14.31; Zn102 -2.70 5.56 14.38; O107 -3.80 9.83 14.48; O110 -5.52 7.29 14.19; Zn113 -1.30 2.68 15.23; Zn115 -4.04 7.97 15.22; Zn118 -6.41 5.98 15.37; O123 -2.36 7.15 15.31; O126 -4.04 4.40 15.36; W129 -4.16 4.14 17.18; O130 -3.40 5.27 18.17; F131 -2.46 3.16 16.87; F132 -4.41 2.61 18.20; F133 -5.08 6.48 16.64; F134 -6.05 4.25 17.28", "the path's end": "Zn101 -4.42 2.66 14.13; Zn102 -2.77 5.53 14.47; O107 -3.78 9.82 14.50; O110 -5.51 7.25 14.16; Zn113 -1.31 2.61 15.16; Zn115 -4.12 7.98 15.33; Zn118 -6.39 6.00 15.42; O123 -2.41 7.16 15.32; O126 -4.08 4.24 15.40; W129 -4.44 3.45 17.03; O130 -3.86 4.56 18.15; F131 -2.77 2.46 16.80; F132 -4.91 1.98 18.08; F133 -5.25 6.89 16.68; F134 -6.27 4.01 17.02"}, "notes_on_the_results": {"doubts": ["The path's start lies 0.47 eV above the adsorbed complex. No path up to it was converged, so a higher saddle may lie there."]}, "run_times": ["search for a molecule's low forms with the learned potential OrbMol-v2 (6 atoms): 17 s on 8 vCPUs (AMD EPYC).", "search for the step's paths with the learned potential PET-MAD and D3(BJ) (134 atoms): 3,297 s on 16 vCPUs (Intel Xeon).", "r²SCAN+rVV10 relaxation, with the learned potential PET-MAD choosing the steps, 9 runs (128 to 134 atoms): 31 to 98 s each on 16 vCPUs (AMD EPYC, Intel Xeon).", "r²SCAN+rVV10 single point, with a search for lower electronic states, 12 runs (128 to 134 atoms): 55 to 254 s each on 16 vCPUs (AMD EPYC, Intel Xeon, Intel Xeon 6975P-C).", "r²SCAN+rVV10 relaxation of a molecule in the DFT code, with the learned potential PET-MAD choosing the steps (6 atoms): 19 s on 8 vCPUs (AMD EPYC).", "r²SCAN+rVV10 single point of a molecule in the DFT code, with a search for lower electronic states (6 atoms): 24 s on 8 vCPUs (AMD EPYC).", "r²SCAN+rVV10 search for saddles and their ends in the DFT code, with the learned potential PET-MAD choosing the steps (134 atoms): 1,130 s on 16 vCPUs (Intel Xeon).", "search for the lowest product with the learned potential PET-MAD and D3(BJ) (134 atoms): 612 s on 16 vCPUs (AMD EPYC).", "rev-vdW-DF2 single point, with a search for lower electronic states, 2 runs (128 to 134 atoms): 50 to 66 s each on 16 vCPUs (AMD EPYC, Intel Xeon).", "RPBE single point, with a search for lower electronic states, 2 runs (128 to 134 atoms): 48 to 128 s each on 16 vCPUs (AMD EPYC, Intel Xeon).", "HSE06-D3(BJ) single point, with a search for lower electronic states (134 atoms): 17 s on one H100.", "ωB97M-V single point, with a search for lower electronic states (134 atoms): 30 s on one H100.", "rev-vdW-DF2 single point of a molecule in the DFT code, with a search for lower electronic states (6 atoms): 25 s on 8 vCPUs (AMD EPYC 9755).", "RPBE single point of a molecule in the DFT code, with a search for lower electronic states (6 atoms): 12 s on 8 vCPUs (AMD EPYC 9755).", "HSE06-D3(BJ) single point of a molecule in the DFT code, with a search for lower electronic states (6 atoms): 38 s on 8 vCPUs (AMD EPYC 9755).", "ωB97M-V single point of a molecule in the DFT code, with a search for lower electronic states (6 atoms): 99 s on 8 vCPUs (Intel Xeon).", "HSE06-D3(BJ) single point, with a search for lower electronic states (128 atoms): 281 s on 16 vCPUs (AMD EPYC).", "ωB97M-V single point, with a search for lower electronic states (128 atoms): 1,165 s on 16 vCPUs (AMD EPYC).", "rev-vdW-DF2 single points on 3 structures in the DFT code, with a search for lower electronic states (134 atoms): 136 s on 16 vCPUs (AMD EPYC).", "RPBE single points on 3 structures in the DFT code, with a search for lower electronic states (134 atoms): 218 s on 16 vCPUs (Intel Xeon).", "HSE06-D3(BJ) single points on 3 structures in the DFT code, with a search for lower electronic states (134 atoms): 46 s on one H100.", "ωB97M-V single points on 3 structures in the DFT code, with a search for lower electronic states (134 atoms): 89 s on one H100.", "r²SCAN+rVV10 force constants by finite differences in the DFT code, 4 runs (128 to 134 atoms): 606 to 1,426 s each on 16 vCPUs (AMD EPYC, Intel Xeon).", "r²SCAN+rVV10 force constants by finite differences in the DFT code (6 atoms): 235 s on 8 vCPUs (Intel Xeon)."]}